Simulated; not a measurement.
{"formula": "MnTeSe4", "space_group": "C2/m", "property": "plasma frequency and Fermi velocity", "method": {"name": "r²SCAN+rVV10", "program": "The DFT code and BoltzTraP2 26.3.1", "known_error": "In our tests on 28 metals, its plasma frequencies missed the measured ones by 13% in the median and were mostly too high, most of all in the magnets Fe and FeSn, at 1.7 and 2.6 times the measured."}, "notes": ["BoltzTraP2 interpolated the bands from 794 irreducible k-points. The sums over the Fermi surface are at 300 K, without spin–orbit coupling. The plasma frequency is Drude's, unscreened. All electrons are taken to have one mean free path λ, which isn't calculated. Correlations that make electrons heavier are left out.", "These are the figures of the magnetic order that is given, and can change much with that order.", "The remaining notes are on the crystal's structure and ground state.", "Without a U, r²SCAN+rVV10 can turn an insulating sulfide or selenide with moments into a metal, as r²SCAN did GaV₄S₈ in our tests, though most such metals had no gap in HSE06 either.", "r²SCAN+rVV10 can give a metal moments that are too large, or that the real one lacks, and can choose the wrong order."], "caution": "The crystal's structure or ground state is in some doubt; see the notes after the results.", "structure": {"cell": {"a": 12.159, "b": 3.732, "c": 6.569, "beta": 100.35}, "sites": [["Mn", "2a", 0, 0, 0], ["Te", "2d", 0, 0.5, 0.5], ["Se", "4i", 0.1311, 0, 0.342], ["Se", "4i", 0.3789, 0, 0.1]], "relaxed_in": "r²SCAN+rVV10", "starting_structure": "a calculated one from the Open Quantum Materials Database"}, "values": {"plasma_frequency_eV": 1.51, "rms_fermi_velocity_1e5_m_per_s": 3.08, "resistivity_times_mean_free_path_1e-16_ohm_m2": 70.2, "lowest_plasma_frequency_eV": 1.36, "highest_plasma_frequency_eV": 1.59, "resistivity_times_mean_free_path_along_best_axis_1e-16_ohm_m2": 64.5, "resistivity_times_mean_free_path_along_worst_axis_1e-16_ohm_m2": 82.8, "spin_polarisation_of_current_percent": 83}, "ground_state": {"method": "r²SCAN+rVV10", "program": "dft", "energy_above_hull_meV_per_atom": 52, "magnetic_order": "ferromagnetic", "kind_of_order_is_decided_in_this_method": false}, "notes_on_the_results": {"notes": ["The plasma frequency is 1.59 eV at 10° from a, 1.57 along b and 1.36 at 10° from the normal to the ab plane, with a root mean square of 1.51.", "The resistivity times λ is 64.5 × 10⁻¹⁶ Ω m² at 4° from a, 65.9 along b and 82.8 at 4° from the normal to the ab plane, with a harmonic mean of 70.2.", "The mean plasma frequency is 1.44 eV for the majority spin and 0.44 eV for the minority spin, which add in squares. In these sums the two spins have 0.21 and 0.01 states per eV and atom, with root-mean-square velocities of 3.04 and 3.57 × 10⁵ m/s. With one relaxation time, the current's spin polarisation is 83%, in favour of the majority spin.", "The remaining notes are on the crystal's structure and ground state.", "The crystal's relaxation began in space group P-1 with 6 atoms in the primitive cell, and ended within 0.03 Å of the higher symmetry of space group C2/m.", "The magnetic order is undecided, since the lowest states are too close to rank with confidence."]}, "run_times": {"this_property": ["r²SCAN+rVV10 single point with band energies, 3 runs (6 atoms, 672 k-points, spin-polarised): from 28 s (bands at 274 k-points) to 43 s (bands at 794 k-points) on 16 vCPUs (AMD EPYC), summing to 1.7 min.", "BoltzTraP2, band interpolation and Boltzmann transport, 2 runs (6 atoms, 5 bands): 3 s (274 irreducible k-points) and 4 s (794 irreducible k-points) on 4 vCPUs (Intel Xeon).", "Together these used 28 vCPU-minutes."]}}